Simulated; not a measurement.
{"formula": "LaYS2F2", "space_group": "P4mm", "property": "band gap", "method": {"name": "HSE06, without phonons or spin–orbit coupling, but for the values that name the coupling", "program": "dft", "known_error": "In our tests on 150 semiconductors to which it gave 1 to 4 eV, HSE06 missed the measured gap by 0.3 eV on average, and was up to about 1 eV too narrow in ionic ones."}, "values": {"band_gap_eV": 2.26, "gap_type": "direct", "valence_top_at": "Γ", "conduction_bottom_at": "Γ", "least_direct_gap_eV": 2.26, "band_gap_with_spin_orbit_eV": 2.21}, "structure": {"cell": {"a": 3.919, "c": 6.918}, "sites": [["La", "1a", 0, 0, 0], ["Y", "1b", 0.5, 0.5, 0.4581], ["S", "1a", 0, 0, 0.5713], ["S", "1b", 0.5, 0.5, 0.8659], ["F", "2c", 0.5, 0, 0.2359]], "relaxed_in": "r²SCAN", "starting_structure": "a calculated one from the Open Quantum Materials Database"}, "ground_state": {"method": "r²SCAN", "program": "dft", "energy_above_hull_meV_per_atom": 32, "band_gap_eV": 1.78, "magnetic_order": "none"}, "notes_on_the_results": {"notes": ["The gap with spin–orbit coupling is HSE06's, less the 0.05 eV that the coupling takes from the gap in r²SCAN on this structure."]}, "run_times": {"this_property": ["HSE06 single point with band energies (6 atoms, 108 k-points, bands at 2 k-points): 17 s on 16 vCPUs (AMD EPYC).", "r²SCAN+SOC single point with band energies (6 atoms, 96 k-points, with a search for the band edges over many further k-points): 11 s on 16 vCPUs (AMD EPYC).", "Together these used 7.5 vCPU-minutes.", "Of these, the runs added for a study of the band edges with spin–orbit coupling (methods run: r²SCAN+SOC) used 2.9 vCPU-minutes.", "A calculation may also rest on runs that weren't added for it."]}}